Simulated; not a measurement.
{"formula": "SrAu2In5", "space_group": "Immm", "property": "orbital make-up of the electronic states", "method": {"name": "r²SCAN, with Löwdin's projections of the states", "program": "our DFT code", "known_error": "In our tests on 61 crystals, our DFT code and VASP agreed within 0.05 eV on a centre and 1 point on a share nine times in ten, but another choice of orbitals often changes a share by 10 to 60% of itself, and typically moves a centre by 0.1 eV, or by 0.3 for an early metal's d and 0.7 for a metal's p."}, "notes": ["Our DFT code projects the states on free atoms' orbitals, made orthogonal by Löwdin's method, and our own script averages over energy, so counts and shares are approximate.", "A shell's centre is the mean energy of the middle 80% of its filled states, over all its element's atoms, and its marks are the means around their 10% and 90% points. Its count includes its share of the bonds, so a formally empty shell has one too.", "Energies are from the Fermi level, and states are counted down to −12 eV, or −17 for In 5s and In 5p. A shell may have gaps between its marks, so its centre is a mean and needn't be a level. Weight in a distant band can pull a mark far out, and the centre too.", "Densities of states are of both spins, and are converged to about 5%, except beside narrow peaks and in dips. Those at the Fermi level are averaged over about 0.1 eV, so beside a steep edge they take in its tail.", "The rest of the states lies in shells that aren't named, such as most elements' outer s, or in no orbital, as between the atoms. Most metals' empty p shells aren't projected on, so their neighbours' counts and shares take in part of that weight.", "The empty d shell of Sr is projected on for the shares, and not for the counts.", "The d shell of Sr is wide enough to take in part of the neighbours' states, so its weight at the Fermi level can be too high.", "These states are calculated without spin–orbit coupling, which would split Au 5d and In 5p."], "values": {"filled_shells": {"Au 5d": {"electrons_per_atom": 9.6, "centre_eV": -5.24, "lower_mark_eV": -6.1, "upper_mark_eV": -4.0}, "In 5s": {"electrons_per_atom": 1.2, "centre_eV": -5.64, "lower_mark_eV": -9.2, "upper_mark_eV": -1.5}, "In 5p": {"electrons_per_atom": 2.2, "centre_eV": -3.55, "lower_mark_eV": -7.8, "upper_mark_eV": -0.7}}, "states_at_the_fermi_level_per_eV_per_atom": 0.34, "mean_states_per_eV_per_atom_in_ranges_from_the_fermi_level": {"−1.5 to 0 eV": 0.34, "−0.3 to 0 eV": 0.3, "0 to 0.3 eV": 0.35, "0 to 1.5 eV": 0.36}, "shares_at_the_fermi_level_percent": {"In 5p": 53, "In 5s": 20, "Sr 4d": 10, "Au 5d": 6, "the rest": 11}, "states_at_the_fermi_level_per_eV_per_atom_of_its_element": {"Sr 4d": 0.26, "Au 5d": 0.078, "In 5s": 0.11, "In 5p": 0.29}}, "structure": {"cell": {"a": 4.44, "b": 8.246, "c": 10.826}, "sites": [["Sr", "2a", 0, 0, 0], ["Au", "4j", 0.5, 0, 0.2393], ["In", "2d", 0.5, 0, 0.5], ["In", "8l", 0, 0.1908, 0.3529]], "relaxed_in": "r²SCAN", "starting_structure": "a calculated one from the Alexandria database"}, "ground_state": {"method": "r²SCAN", "program": "our DFT code", "energy_above_hull_meV_per_atom": 42, "magnetic_order": "none"}, "notes_on_the_results": {"notes": ["Within 1.5 eV of the Fermi level the density of states, per eV and atom and averaged over about 0.1 eV, is highest (0.50) at the upper end of that range. Within 1.5 eV of the Fermi level it is lowest (0.25) at +0.55 eV.", "The remaining notes are on the crystal's structure and ground state.", "The crystal's relaxation began in space group C2/m with 8 atoms in the primitive cell, and ended within 0.03 Å of the higher symmetry of space group Immm."]}, "run_times": {"this_property": ["Our DFT code, r²SCAN single point with density of states, 2 runs (8 atoms, 324 k-points, 1,600-point k-mesh for the density of states): 33 to 36 s each on 16 vCPUs (AMD EPYC).", "Of these, the runs added for the analysis of the shells (methods run: r²SCAN) used 8.8 vCPU-minutes.", "Of these, the runs added for the analysis of the Fermi level (methods run: r²SCAN) used 9.6 vCPU-minutes.", "A calculation may also rest on runs that weren't added for it."]}}